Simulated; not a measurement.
{"formula": "RhPt2Al4", "space_group": "R-3m", "property": "relaxed structure and formation energy", "method": {"name": "r²SCAN", "program": "our DFT code", "known_error": "On alloys and other crystals with few anions or none in our tests, it missed measured formation enthalpies by 0.05 eV per atom and volumes by 1.5% on average. Its competing phases and elements may have used one too. Put on one zero, their energies agreed within 0.13 meV per atom in nine of ten, but about one magnetic run in fifty ended in another state."}, "notes": ["A learned potential took the relaxation's first steps, and DFT finished it. No distortion of lower symmetry was looked for, except any that an order of spins or orbitals brings, so the crystal may be unstable against one.", "The values with spin–orbit coupling rest on a further run, with no atom moved. All the others leave it out. In our tests on six compounds, our DFT code and VASP differed by 0.01 eV per atom on average in the coupling's effect on the formation energy.", "The hull is built from a list of measured and predicted phases of these elements, in the same method. Most of those were relaxed by a learned potential and then loosely by DFT, which in a few left the potential's cell as it was.", "In our tests the cohesive energies of 22 transition metals missed by 0.4 eV per atom on average, and a compound carries its elements' errors in proportion.", "The states at the Fermi level are averaged over about 0.1 eV.", "A label such as Al1 counts that element's sites, in the structure's order.", "The formation energy is relative to fcc Rh, fcc Pt and fcc Al.", "Our list of phases has no other structure of this formula, so none was compared."], "structure": {"cell": {"a": 4.22, "c": 20.546}, "sites": [["Rh", "3a", 0, 0, 0], ["Pt", "6c", 0, 0, 0.2509], ["Al", "6c", 0, 0, 0.1285], ["Al", "6c", 0, 0, 0.3791]], "relaxed_in": "r²SCAN", "before_relaxation": {"source": "a guess, made by putting other elements into another crystal's structure, and relaxing or resizing it with learned potentials", "space_group": "R-3m", "cell": {"a": 4.237, "c": 20.553}, "sites": [["Rh", "3a", 0, 0, 0], ["Pt", "6c", 0, 0, 0.2503], ["Al", "6c", 0, 0, 0.128], ["Al", "6c", 0, 0, 0.379]]}}, "values": {"formation_energy_eV_per_atom": -1.121, "energy_above_hull_meV_per_atom": 0, "cohesive_energy_eV_per_atom": 5.57, "band_gap_eV": 0.0, "states_at_fermi_level_per_eV_per_atom": 0.12, "unenhanced_sommerfeld_coefficient_mJ_per_K2_per_mol_of_atoms": 0.29, "density_g_per_cm3": 9.45, "volume_Å3_per_atom": 15.09, "magnetic_order": "none", "formation_energy_with_spin_orbit_eV_per_atom": -1.109, "band_gap_with_spin_orbit_eV": 0.0, "states_at_fermi_level_with_spin_orbit_per_eV_per_atom": 0.13, "dimensions_of_bonding": 3, "is_polar": false, "nearest_neighbours_Å": {"Pt–Al": 2.51, "Rh–Al": 2.61}, "neighbours": {"Rh": "8 Al (6 at 2.61 and 2 at 2.64 Å) and 6 Pt at 2.97 Å", "Pt": "8 Al at 2.51 to 2.64 Å and 3 Rh at 2.97 Å", "Al1": "4 Pt (1 at 2.51 and 3 at 2.61 Å), 1 Rh at 2.64 Å and 6 Al (3 at 2.90 and 3 at 2.97 Å)", "Al2": "4 Pt (3 at 2.55 and 1 at 2.64 Å), 3 Rh at 2.61 Å and 3 Al at 2.97 Å"}, "lowest_mixture_of_other_formulas": [{"formula": "Pt2Al3", "space_group": "P-3m1", "share_of_atoms": 0.714, "formation_energy_eV_per_atom": -1.083, "structure_is_from": "the Materials Project"}, {"formula": "RhAl", "space_group": "Pm-3m", "share_of_atoms": 0.286, "formation_energy_eV_per_atom": -1.167, "structure_is_from": "the Materials Project"}], "energy_above_that_mixture_meV_per_atom": -14}, "notes_on_the_results": {"notes": ["The relaxed crystal is itself among the listed phases, one built by analogy with a form of MnPt₂Al₄.", "No lower state came from starting with parallel spins."]}, "run_times": {"relaxation_and_ground_state": ["The learned potential PET-MAD, first guess at the structure, which DFT may not use (7 atoms): 9 s on 4 vCPUs (Intel Xeon).", "Our DFT code, r²SCAN single point, 5 runs (7 atoms): from 7 s (108 k-points, spin-polarised) to 14 s (864 k-points) on 4 vCPUs (AMD EPYC), summing to 53 s.", "Our DFT code, r²SCAN relaxation (7 atoms, 392 k-points, 5 steps): 14 s on 4 vCPUs (AMD EPYC).", "Our DFT code, r²SCAN single point with band energies (7 atoms, 500 k-points, bands at 213 k-points): 24 s on 4 vCPUs (AMD EPYC).", "Our DFT code, r²SCAN single point with density of states (7 atoms, 196 k-points, 1,568-point k-mesh for the density of states): 14 s on 4 vCPUs (AMD EPYC).", "Our DFT code, r²SCAN+SOC single point with density of states (7 atoms, 196 k-points, 1,568-point k-mesh for the density of states): 12 s on 16 vCPUs (AMD EPYC).", "Together these used 11 vCPU-minutes."]}}